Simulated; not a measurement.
{"formula": "FeZn15", "space_group": "P-6m2", "property": "altermagnetism and spin splitting", "method": {"name": "r²SCAN", "program": "dft", "known_error": "Its classing of a given order agreed with a second analysis for all 137 antiferromagnets in our tests, so it is as sure as the calculated order and structure."}, "notes": ["The remaining notes are on the crystal's structure and ground state.", "r²SCAN puts the magnetic metals Cr, Fe and Co too low in energy beside many of their compounds, so one that has been made can seem unstable, most of all where that element is among its competing phases.", "r²SCAN can give a metal moments that are too large, or that the real one lacks, and can choose the wrong order."], "values": {"is_altermagnet": false, "largest_spin_moment_within_a_sphere_μB": 2.71}, "structure": {"cell": {"a": 5.451, "c": 8.604}, "sites": [["Fe", "1a", 0, 0, 0], ["Zn", "1b", 0, 0, 0.5], ["Zn", "2h", "1/3", "2/3", 0.2534], ["Zn", "3j", 0.4994, 0.5006, 0], ["Zn", "3k", 0.5014, 0.4986, 0.5], ["Zn", "6n", 0.8361, 0.1639, 0.2467]], "relaxed_in": "r²SCAN", "starting_structure": "a calculated one from the Alexandria database"}, "ground_state": {"method": "r²SCAN", "program": "dft", "energy_above_hull_meV_per_atom": 20, "magnetic_order": "antiferromagnetic"}, "notes_on_the_results": {"notes": ["In the calculated order, spins are parallel out to 5.45 Å, and opposed in all of the Fe–Fe pairs at 8.60 Å and in none at 9.44 Å. The real crystal's pattern can be another.", "It isn't an altermagnet, since a translation takes one spin's atoms to the other's, which makes the two spins' bands the same at every k-point. None of the orders that were searched is one."]}}